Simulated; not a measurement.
{"formula": "Sr4Bi2O", "space_group": "I4/mmm", "property": "Seebeck coefficient against doping and temperature", "of": {"carriers": "electrons"}, "method": {"name": "Boltzmann equation at a constant relaxation time, on HSE06's bands with spin–orbit coupling, as our own script fitted them to its levels and r²SCAN's", "program": "The DFT code and BoltzTraP2 26.3.1", "known_error": "In our tests on 16 doped crystals with gaps under 1 eV in r²SCAN, it missed 66 measured coefficients by 20 μV/K in the median, and nine in ten by under 70. Our checks add no k-points between the lines that a note describes, so a value can occasionally be off by several times what they show, above all where many bands cross near an edge, as in a supercell."}, "notes": ["Each mass is that of one parabolic band with as many electrons and the same conductivity or Seebeck coefficient. Those are of the electrons alone, and count the undoped crystal's own among them.", "The values without an axis are for grains of all orientations side by side.", "While one sign of carrier conducts, the coefficient depends on how the relaxation time changes with energy, and not on its length. The second set of values has scattering in proportion to the density of states, which in doped crystals missed measurements by more, nearly always falling short, and sometimes had the wrong sign.", "Doping only moves the Fermi level in the static crystal's bands, which is crude at 10²¹ per cm³. Phonon drag and polarons are left out, and whether the crystal can be so doped or so heated isn't calculated.", "The remaining notes are on the crystal's structure and ground state.", "Without spin–orbit coupling, the gap in r²SCAN+rVV10 of a compound of Pb, Bi or Po can be far wider than the real one, as it is in PbTe and Bi₂Te₃.", "With spin–orbit coupling a gap in r²SCAN+rVV10 is usually too narrow, so it needn't be nearer the real one than the gap without."], "caution": "Some of these results are doubtful; see the notes after them.", "structure": {"cell": {"a": 5, "c": 17.445}, "sites": [["Sr", "4c", 0, 0.5, 0], ["Sr", "4e", 0, 0, 0.1668], ["Bi", "4e", 0, 0, 0.361], ["O", "2a", 0, 0, 0]], "relaxed_in": "r²SCAN+rVV10", "starting_structure": "a calculated one from the Open Quantum Materials Database"}, "values": {"net_doping_per_cm3": [1e+18, 1e+19, 1e+20, 1e+21], "seebeck_coefficient_microvolt_per_K": {"300 K": [-328, -149, -48, null], "600 K": [-428, -238, -100, null], "900 K": [-481, -308, -153, null]}, "seebeck_coefficient_with_scattering_by_density_of_states_microvolt_per_K": {"300 K": [-274, -100, -12, null], "600 K": [-361, -172, -33, null], "900 K": [-408, -224, -62, null]}, "seebeck_coefficient_by_axis_microvolt_per_K": {"a": {"300 K": [-326, -147, -48, null], "600 K": [-426, -237, -100, null], "900 K": [-481, -307, -154, null]}, "c": {"300 K": [-342, -163, -51, null], "600 K": [-443, -252, -96, null], "900 K": [-479, -312, -144, null]}}, "conductivity_over_relaxation_time_1e18_per_ohm_m_s": {"300 K": [0.12, 1.1, 7.8, null], "600 K": [0.098, 0.95, 7.4, null], "900 K": [0.087, 0.82, 6.9, null]}, "conductivity_over_relaxation_time_by_axis_1e18_per_ohm_m_s": {"a": {"300 K": [0.16, 1.5, 10, null], "600 K": [0.13, 1.3, 9.7, null], "900 K": [0.12, 1.1, 9.2, null]}, "c": {"300 K": [0.033, 0.33, 2.9, null], "600 K": [0.031, 0.31, 2.7, null], "900 K": [0.029, 0.28, 2.4, null]}}, "undoped_seebeck_coefficient_microvolt_per_K": {"600 K": -67, "900 K": -35}, "undoped_seebeck_coefficient_with_scattering_by_density_of_states_microvolt_per_K": {"600 K": -299, "900 K": -210}, "undoped_seebeck_coefficient_by_axis_microvolt_per_K": {"a": {"600 K": -87, "900 K": -53}, "c": {"600 K": null, "900 K": 86}}, "undoped_conductivity_over_relaxation_time_1e18_per_ohm_m_s": {"600 K": 0.00064, "900 K": 0.02}, "undoped_conductivity_over_relaxation_time_by_axis_1e18_per_ohm_m_s": {"a": {"600 K": 0.00085, "900 K": 0.026}, "c": {"600 K": 0.00023, "900 K": 0.0078}}, "undoped_carriers_of_each_sign_per_cm3": {"600 K": 3600000000000000.0, "900 K": 1.3e+17}, "fermi_level_above_the_conduction_band_bottom_eV": {"300 K": [-0.03, 0.05, 0.22, null], "600 K": [-0.13, 0.0, 0.2, null], "900 K": [-0.25, -0.07, 0.17, null]}, "conductivity_mass_in_electron_masses": {"300 K": [0.24, 0.26, 0.36, null], "600 K": [0.29, 0.3, 0.38, null], "900 K": [0.33, 0.34, 0.41, null]}, "seebeck_mass_in_electron_masses": {"300 K": [0.27, 0.28, 0.35, null], "600 K": [0.3, 0.31, 0.39, null], "900 K": [0.35, 0.36, 0.45, null]}, "highest_power_factor_over_relaxation_time_1e10_W_per_m_K2_s": {"300 K": 4.0, "600 K": 16, "900 K": 30}, "doping_at_that_power_factor_per_cm3": {"300 K": 6e+20, "600 K": 7e+20, "900 K": 7e+20}, "seebeck_coefficient_at_that_power_factor_microvolt_per_K": {"300 K": -35, "600 K": -67, "900 K": -91}, "with_a_coefficient_of_at_least_100_microvolt_per_K": {"highest_power_factor_over_relaxation_time_1e10_W_per_m_K2_s": {"300 K": 2.4, "600 K": 7.4, "900 K": 28}, "doping_at_that_power_factor_per_cm3": {"300 K": 1e+19, "600 K": 1e+20, "900 K": 5e+20}, "seebeck_coefficient_at_that_power_factor_microvolt_per_K": {"300 K": -139, "600 K": -101, "900 K": -101}}, "gap_of_these_bands_eV": 0.86}, "ground_state": {"method": "r²SCAN+rVV10", "program": "dft", "energy_above_hull_meV_per_atom": 0, "magnetic_order": "none"}, "notes_on_the_results": {"notes": ["The bands are r²SCAN's, corrected by a fit to HSE06's own levels at 64 k-points. Near the edges the fit misses a point that is left out of it by about 10 meV, on average.", "The bands have a gap of 0.86 eV, against a gap of 0.74 eV in r²SCAN with spin–orbit coupling. HSE06 was made self-consistent on a thin k-mesh, which can widen a narrow gap by about 0.05 eV.", "Within 0.3 eV of their bottom, the conduction bands have minima at the zone-boundary point k = (0, 0, 1) (one valley). Here k is in the reciprocal axes of the conventional cell. Valleys with a barrier of under 15 meV between them count as one. Where two bands cross, the interpolation can make the crossing look like a valley.", "The sums count the calculated bands' states within 1.2 eV of the band edges, with BoltzTraP2's limit on the Fermi function's argument (fd._FD_XMAX) set to 60. For the second set, our script finds the mean squared velocity at each energy in bins of 0.005 meV, on up to eight randomly shifted k-meshes.", "BoltzTraP2 interpolated the bands from 238 k-points that symmetry leaves distinct, and misses further points near the edges by about 1 meV. The crystal's lattice planes lie up to 8.7 Å apart, so each k-point near a band edge was put on a line of 12 across the zone, at right angles to those planes. As a check, the sums were repeated with lines of half as many, and with a Fourier series that is smoother from one line to the next, each time with other random shifts. That changes the given tables of Seebeck coefficients and conductivities by 3% or less, with a coefficient's size taken as at least 86 μV/K and at most 500. Any that it changes by over 5%, or doesn't give, is null, as is an axis's coefficient wherever its conductivity is. So is any mass or power factor that rests on one, or itself changes by over 10%, or whose best doping isn't settled.", "The undoped crystal's own electrons and holes change the coefficient by 10 μV/K or more up to 10¹⁸ per cm³ at 900 K, and the second set's often at heavier doping and lower temperature too. Those values hang on the gap, and on giving electrons and holes the same relaxation time.", "The undoped values hang on the gap, and the coefficient above all on the assumption that electrons and holes have the same relaxation time. At 600 K they hold only for a perfect crystal, since a real one's defects can outnumber so few carriers. At 300 K so few carriers cross the gap that they aren't given.", "A Seebeck coefficient is also null where the Fermi level would lie over 0.5 eV beyond the gap, which wasn't calculated.", "The highest power factor is sought among the dopings of 10¹⁷ to 10²¹ per cm³ that give the coefficient the carriers' own sign, and leave the Fermi level within 0.5 eV of the gap. At 300, 600 and 900 K it is still rising at one of those limits. At 300, 600 and 900 K its coefficient is under 100 μV/K in size, so the carriers' own conduction of heat would leave a poor thermoelectric."]}, "run_times": {"this_property": ["r²SCAN single point, 2 runs (7 atoms): 9 s (75 k-points) and 10 s (243 k-points) on 4 vCPUs (AMD EPYC).", "r²SCAN single point with band energies, 4 runs (7 atoms, 75 k-points): from 5 s (bands at 6 k-points) to 10 s (bands at 50 k-points) on 4 vCPUs (AMD EPYC), summing to 28 s.", "r²SCAN+SOC single point with band energies, 5 runs (7 atoms, 75 k-points): from 10 s (bands at 15 k-points) to 34 s (bands at 150 k-points) on 16 vCPUs, summing to 83 s.", "r²SCAN+SOC single point with band energies (7 atoms, 75 k-points, bands at 6 k-points): 13 s on 4 vCPUs (AMD EPYC).", "Gaussian-process model of a hybrid's correction to the bands, 4 runs: 1 s each on 4 vCPUs (AMD EPYC), summing to 4 s.", "HSE06+SOC single point with band energies, 3 runs (7 atoms, 25 k-points, light settings): from 85 s (bands at 18 k-points) to 2.0 min (bands at 22 k-points) on 16 vCPUs (AMD EPYC), summing to 5.0 min.", "BoltzTraP2, band interpolation and Boltzmann transport, 3 runs (7 atoms, 8 bands): from 13 s to 18 s (both of those: 238 irreducible k-points) on 4 vCPUs (AMD EPYC), summing to 45 s.", "BoltzTraP2, band interpolation and search for valleys (7 atoms, 8 bands, 94 irreducible k-points): 7 s on 4 vCPUs (AMD EPYC).", "Together these used 1.8 vCPU-hours."]}}